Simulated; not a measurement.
{"title": "Selective deposition: the packing of a layer of imidazole on amorphous SiO₂ with 4.1 OH per nm²", "series": [{"series": "Selective deposition: a layer of imidazole on each surface", "what_changes": "the surface"}, {"series": "Selective deposition: a layer of each inhibitor on amorphous SiO₂ with 4.1 OH per nm²", "what_changes": "the inhibitor"}], "layer": "a layer of whole imidazole molecules", "equation": "imidazole → imidazole*", "notation": "A star marks what is bound to the surface.", "method": {"slab": "The slab was cut from a glass that the learned potential PET-MAD-S 1.6 quenched from the melt, and that r²SCAN+rVV10 relaxed to zero stress. Its lower part is held, and the cut bonds there are capped with H or OH. That potential chose which silanols to condense, and annealed the top, and r²SCAN+rVV10 then chose among several forms. For this record DFT relaxed all but the 34 held atoms of the slab's 101 (Si₂₉H₁₂O₆₀), in a periodic cell of 12.05 by 12.04 Å at 91° (1.45 nm²) that is 27.5 Å high.", "dft": "Plane-wave PAW DFT, with a cutoff of 540 eV (around which the plane waves fade out), the Γ point alone, Gaussian smearing of 0.01 eV and a dipole correction. Each gas is one molecule in a box, at the same cutoff. Structures were converged on r²SCAN+rVV10's own forces, nearly always to 0.04 eV/Å, and to 0.1 unless a doubt says otherwise, by our optimiser, in which a learned potential only chooses the next point. Each energy is then a single point with a search for lower electronic states, magnetic ones included. The values in HSE06-D3(BJ), optB88-vdW, rev-vdW-DF2 and ωB97M-V are such single points on r²SCAN+rVV10's structures, and not those methods' own minima or saddles.", "form": "Its form is the adsorbed molecule's, with no further reaction. Our rule on r²SCAN+rVV10's rates picked it as the likeliest to last, of the forms that were calculated.", "search": "Molecules were added one at a time, from 781 starts in all, which the potential PET-MAD (PET-MAD-S 1.6, learned from r²SCAN without spin), with D3(BJ) added, relaxed and ranked. The molecules could change their sites, and evenly spaced starts were tried too. The best were also annealed from 450 K with a second learned potential. At each listed coverage DFT took a few steps from the best few of each search, and relaxed the lowest. A lower packing may exist."}, "known_errors": ["This method's transition states missed our check against measurements: r²SCAN+rVV10 put 18 of 19, mostly of small molecules on silicon and metals, lower against the gas than experiments do, and was off by 0.38 eV on average (76% of their mean size, or 3.7 decades in a rate at 250 °C), and rev-vdW-DF2 by 0.30 eV (59%). A second check judged r²SCAN+rVV10's mean errors by pass marks that we fixed beforehand. Its measurements are mostly of small molecules, and its desorptions mostly of weakly bound ones, near 200 K. The 55 free-energy barriers to desorption from metals were 22% off, mostly too high, which passes, but is no better than guessing one value for all (rev-vdW-DF2 was 30% off, mostly too low, and misses). Without Au and Ag r²SCAN+rVV10's error is 32%, which would miss. The 31 on bare oxides and graphite were 18% off, which passes (rev-vdW-DF2 was 29% off, and misses). The 20 prefactors of desorption were 1.5 decades off, mostly too high, which only just passes, but is no better than guessing one value for all. The 16 free-energy barriers to a first reaction on metals were 26% off, mostly too low, which misses (rev-vdW-DF2 was 26% off, mostly too low, and misses). The 14 free-energy barriers to a layer's decomposition on metals were 51% off, mostly too high, which misses, and is no better than guessing one value for all (rev-vdW-DF2 was 50% off, and misses). The worst was four times too high, in a perfect layer that left its fragments no free site, and 3 more layers gave no value. The 10 chances that a precursor reacts at a collision were 4.2 decades off, too high in 8, which misses, and is no better than guessing one value for all (rev-vdW-DF2 was 4.0 decades off, too high in 8, and misses). About half of those references are our estimates from the dose that saturates a face, whereas the calculation is for its best site. The 12 chances that H₂ or CH₄ reacts at a collision with a metal were 1.6 decades off, too high in 12, which passes (rev-vdW-DF2 was 1.0 decades off, too high in 10, and passes). The 43 full layers' densities were 27% off, which misses. On metals the outcome was right for 42 of 43 molecules that react on heating, and 18 of 27 that leave whole, which misses. Another 5 of its slowest cases hadn't ended. No rate was checked for a precursor of Mo, Ru or Hf, on a native oxide, or for any precursor on a layer.", "Of 30 random early layers that were searched again, twice as hard and from another seed, 28 (nine on conductors) were compared in r²SCAN+rVV10, as the other two had since been given another form. The full layer's count changed in 10 (36%), by one molecule in seven and by two in three, so its density is rough. At the same coverage the mean energy of adding moved by 0.05 eV on average (4% of its mean size), either way. The first molecule's moved by over 0.1 eV in five, and by 0.69 eV (32%) at most.", "This is one patch of 1.5 nm² of one glass, whose sites differ from each other and from other patches'. It has strained small rings, and hollows about 5 Å deep.", "Every molecule takes one form, that of the first on the clean face, and counts only if it lies about as close to the face as that. Later reactions, such as further bonds to the face or cross-links, are left out, as are the barriers to adding each molecule. The cell holds a whole number of molecules, so the density comes in steps of 0.69 per nm². A real layer has disorder and gaps that so small a cell can't show.", "Energies are electronic ones, extrapolated to no smearing, with no zero-point, thermal or entropy terms and no spin–orbit coupling. They hold for this slab and coverage, and the slab's size wasn't varied for this case.", "These are calculated steps on ideal slabs, and no forecast of whether or where a film grows, even where the methods agree. A rule that we built on such steps called 22 of 50 published cases of selective deposition rightly (44%), where always saying “no selectivity” gets 25.", "The SiO₂ slab isn't in its lowest form. The values here count from the slab as it was prepared, unless they say otherwise."], "coverages": {"about": "An energy of adding is the equation's, for each molecule that was added since the row before, and is negative where that is favourable. Heights are those of each molecule's top atom above the clean face's four highest heavy atoms. The hidden share and the widest opening (a circle's diameter) are of the molecules' van der Waals spheres, seen from straight above. The spacing is the mean distance to the nearest molecule's foot. Charges are Bader's, for each molecule's largest fragment. All but the energies are r²SCAN+rVV10's.", "in_order": [{"molecules": 0, "per_nm2": 0.0, "protons_on_the_face": {"O–H": 6}, "dipole_e_Å": -0.49, "levels_from_the_vacuum_eV": {"highest_filled": -8.16, "lowest_empty": -1.93}}, {"molecules": 1, "per_nm2": 0.7, "energy_of_adding_eV": {"r²SCAN+rVV10": -1.29, "rev-vdW-DF2": -1.28, "optB88-vdW": -1.43, "HSE06-D3(BJ)": -1.36, "ωB97M-V": -1.26}, "bonds_to_the_face": "none", "hydrogen_bonds": {"the face's O–H to its N": {"for_each_molecule": 1.0, "mean_Å": 1.6}}, "heights_Å": [0.5], "spacing_Å": 12.0, "hidden_share": 0.19, "widest_opening_Å": 10.4, "charge_e": 0.09, "protons_on_the_face": {"O–H": 6}, "dipole_e_Å": -0.57, "levels_from_the_vacuum_eV": {"highest_filled": -6.59, "lowest_empty": -2.01}}, {"molecules": 2, "per_nm2": 1.4, "bonds_to_the_face": "none", "hydrogen_bonds": {"the face's O–H to its N": {"for_each_molecule": 1.0, "mean_Å": 1.62}}, "heights_Å": [0.2, 3.1], "spacing_Å": 6.9, "hidden_share": 0.36, "widest_opening_Å": 6.0, "charge_e": 0.09, "protons_on_the_face": {"O–H": 6}, "dipole_e_Å": -0.25, "levels_from_the_vacuum_eV": {"highest_filled": -6.11, "lowest_empty": -1.6}}, {"molecules": 3, "per_nm2": 2.1, "bonds_to_the_face": "none", "hydrogen_bonds": {"the face's O–H to its N": {"for_each_molecule": 1.0, "mean_Å": 1.69}, "its N–H to the face's O": {"for_each_molecule": 0.7, "mean_Å": 2.14}}, "heights_Å": [1.7, 2.5, 2.8], "spacing_Å": 4.7, "hidden_share": 0.46, "widest_opening_Å": 5.9, "charge_e": 0.07, "protons_on_the_face": {"O–H": 6}, "dipole_e_Å": -0.09, "levels_from_the_vacuum_eV": {"highest_filled": -5.9, "lowest_empty": -1.38}}, {"molecules": 4, "per_nm2": 2.8, "bonds_to_the_face": "none", "hydrogen_bonds": {"the face's O–H to its N": {"for_each_molecule": 0.8, "mean_Å": 1.62}, "its N–H to the face's O": {"for_each_molecule": 0.5, "mean_Å": 2.08}}, "heights_Å": [2.5, 2.7, 3.2, 4.0], "spacing_Å": 3.9, "hidden_share": 0.59, "widest_opening_Å": 5.1, "charge_e": 0.06, "protons_on_the_face": {"O–H": 6}, "dipole_e_Å": 0.13, "levels_from_the_vacuum_eV": {"highest_filled": -5.77, "lowest_empty": -1.14}}, {"molecules": 5, "per_nm2": 3.4, "bonds_to_the_face": "none", "hydrogen_bonds": {"the face's O–H to its N": {"for_each_molecule": 0.4, "mean_Å": 1.62}, "its N–H to the face's O": {"for_each_molecule": 1.0, "mean_Å": 1.84}}, "formulas_after_protons_moved": {"C₃H₄N₂": 4, "C₃H₅N₂": 1}, "heights_Å": [2.1, 2.3, 4.9, 5.1, 5.3], "spacing_Å": 3.7, "hidden_share": 0.63, "widest_opening_Å": 4.9, "charge_e": 0.19, "protons_on_the_face": {"O–H": 5}, "dipole_e_Å": 0.22, "levels_from_the_vacuum_eV": {"highest_filled": -5.38, "lowest_empty": -1.03}}, {"molecules": 6, "per_nm2": 4.1, "bonds_to_the_face": "none", "hydrogen_bonds": {"the face's O–H to its N": {"for_each_molecule": 0.5, "mean_Å": 1.63}, "its N–H to the face's O": {"for_each_molecule": 1.0, "mean_Å": 1.86}}, "formulas_after_protons_moved": {"C₃H₄N₂": 5, "C₃H₅N₂": 1}, "heights_Å": [2.3, 2.5, 3.3, 4.7, 5.3, 5.4], "spacing_Å": 3.7, "hidden_share": 0.74, "widest_opening_Å": 4.0, "charge_e": 0.17, "protons_on_the_face": {"O–H": 5}, "dipole_e_Å": 0.51, "levels_from_the_vacuum_eV": {"highest_filled": -5.29, "lowest_empty": -0.73}}, {"molecules": 7, "per_nm2": 4.8, "is": "the full layer", "bonds_to_the_face": "none", "hydrogen_bonds": {"the face's O–H to its N": {"for_each_molecule": 0.4, "mean_Å": 1.62}, "its N–H to the face's O": {"for_each_molecule": 0.7, "mean_Å": 1.8}}, "formulas_after_protons_moved": {"C₃H₄N₂": 6, "C₃H₅N₂": 1}, "heights_Å": [2.2, 2.4, 3.5, 4.3, 4.7, 5.2, 5.5], "spacing_Å": 3.6, "hidden_share": 0.88, "widest_opening_Å": 2.0, "charge_e": 0.14, "protons_on_the_face": {"O–H": 5}, "dipole_e_Å": 0.13, "levels_from_the_vacuum_eV": {"highest_filled": -5.79, "lowest_empty": -1.18}}, {"molecules": 8, "per_nm2": 5.5, "is": "one more than the full layer", "bonds_to_the_face": "none", "hydrogen_bonds": {"the face's O–H to its N": {"for_each_molecule": 0.2, "mean_Å": 1.59}, "its N–H to the face's O": {"for_each_molecule": 0.6, "mean_Å": 1.87}}, "formulas_after_protons_moved": {"C₃H₄N₂": 7, "C₃H₅N₂": 1}, "heights_Å": [2.3, 2.5, 4.2, 4.4, 4.9, 5.0, 5.0, 5.5], "spacing_Å": 3.4, "hidden_share": 0.92, "widest_opening_Å": 1.6, "charge_e": 0.12, "protons_on_the_face": {"O–H": 5}, "dipole_e_Å": 0.19, "levels_from_the_vacuum_eV": {"highest_filled": -5.16, "lowest_empty": -1.08}}]}, "full_layer": {"criterion": "By our own criterion the layer is full once further molecules would each gain over 0.5 eV less than the first, on average. That is the least limit that we use.", "molecules": 7, "per_nm2": 4.8, "count_by_each_method_among_the_listed_coverages": {"r²SCAN+rVV10": 7, "rev-vdW-DF2": 6, "optB88-vdW": 6, "HSE06-D3(BJ)": 6, "ωB97M-V": 7}}, "values": [{"quantity": "the energy of adding the first molecule", "eV": {"r²SCAN+rVV10": -1.29, "rev-vdW-DF2": -1.28, "optB88-vdW": -1.43, "HSE06-D3(BJ)": -1.36, "ωB97M-V": -1.26}, "agreement": "The slab's 5 methods with dispersion agree on the sign, and span 0.17 eV, or 13% of r²SCAN+rVV10's value."}, {"quantity": "the mean energy of adding a molecule, up to the full layer", "eV": {"r²SCAN+rVV10": -0.99, "rev-vdW-DF2": -0.94, "optB88-vdW": -1.08, "HSE06-D3(BJ)": -1.0, "ωB97M-V": -0.98}, "agreement": "The slab's 5 methods with dispersion agree on the sign, and span 0.14 eV, or 14% of r²SCAN+rVV10's value."}], "desorption": {"about": "Rates are by transition-state theory, from each named method's energies on r²SCAN+rVV10's structures, with a value for each temperature. The spread is the range of the methods' logarithms. rev-vdW-DF2 and optB88-vdW are close kin, so their agreement shows little. Gases are ideal, with their translation, rigid rotation, symmetry number and spin. Calculated vibrations are r²SCAN+rVV10's harmonic ones, of the whole molecule and of the surface's light atoms that it engages. A small imaginary one counts as real, and any under 50 cm⁻¹ is raised to that. Every site is taken to cover 0.2 nm², to match the calculated one, to ignore its neighbours and to trap each molecule that strikes it while it's empty. Desorption follows from that by detailed balance. “At once” marks a constant over kT/h, about 10¹³ s⁻¹, where this theory fails and no spread is given. Tunnelling, other conformers and a weakly bound molecule's free gliding are left out, so the spread isn't the whole error. These are single steps on an ideal face, and not rates of growth. The rates below, of a molecule alone and from the full layer, both take the vibrations of a lone molecule on the clean face.", "celsius": [150, 250, 350, 450], "log10_per_second_alone": {"r²SCAN+rVV10": [2.6, 5.3, 7.2, 8.5], "rev-vdW-DF2": [2.7, 5.5, 7.3, 8.6], "optB88-vdW": [0.9, 4.0, 6.0, 7.5], "HSE06-D3(BJ)": [1.7, 4.7, 6.6, 8.0], "ωB97M-V": [2.9, 5.6, 7.4, 8.7], "spread": [2.0, 1.6, 1.4, 1.2]}}, "structure": {"about": "The full layer as r²SCAN+rVV10 relaxed it, in Å, without the hydrogens on carbon. The vacuum lies along +z.", "cell_in_the_plane": [[12.05, 0.0], [-0.18, 12.04]], "molecules": ["C 14.93 4.44 17.29; C 16.29 4.53 17.32; N 16.67 4.99 16.08; C 15.54 5.16 15.36; N 14.46 4.84 16.06; H 17.63 5.18 15.77", "C 1.92 0.19 17.43; C 3.27 0.36 17.57; N 3.65 1.16 16.52; C 2.55 1.44 15.78; N 1.49 0.87 16.31; H 4.59 1.40 16.24", "C 7.86 7.00 18.79; C 7.59 8.11 19.54; N 6.86 8.96 18.74; C 6.70 8.39 17.55; N 7.29 7.20 17.56; H 6.57 9.94 19.01", "C 6.88 12.43 20.32; C 7.21 13.65 19.79; N 6.91 13.57 18.46; C 6.42 12.34 18.22; N 6.37 11.61 19.33; H 7.04 14.28 17.73", "C 10.65 3.57 19.98; C 11.05 2.51 19.21; N 10.44 2.67 18.00; C 9.70 3.80 18.07; N 9.80 4.38 19.26; H 10.56 2.05 17.18", "C 9.44 11.15 18.05; C 10.55 10.46 18.45; N 10.79 9.53 17.47; C 9.83 9.67 16.53; N 9.00 10.64 16.84; H 11.55 8.87 17.45", "C 1.30 8.31 19.23; C 1.24 7.35 18.25; N 0.12 6.60 18.54; C -0.43 7.13 19.67; N 0.25 8.16 20.11; H -0.24 5.83 17.99"], "atoms_of_the_face_that_they_are_bonded_to": "H 7.34 6.51 16.74"}, "notes_on_the_results": {"doubts": ["By r²SCAN+rVV10 this form wouldn't be taken up in 100 s at 100 Pa and then stay for a second, between 100 and 300 °C, so the layer may not form."]}, "run_times": ["search for a layer's packing with the learned potential PET-MAD and D3(BJ), 8 runs (110 to 173 atoms): 570 to 1,120 s each on 32 vCPUs (AMD EPYC).", "r²SCAN+rVV10 relaxation, with the learned potential PET-MAD choosing the steps, 3 runs (101 to 155 atoms): 23 to 291 s each on 16 vCPUs (AMD EPYC, Intel Xeon).", "r²SCAN+rVV10 single point, with a search for lower electronic states, 11 runs (101 to 173 atoms): 47 to 174 s each on 16 vCPUs (AMD EPYC, Intel Xeon).", "anneals by molecular dynamics, and relaxations with a learned potential, and not DFT, 8 runs (110 to 173 atoms): 28 to 165 s each on one shared H100.", "r²SCAN+rVV10 start of a relaxation, with the learned potential PET-MAD choosing the steps, 36 runs (110 to 173 atoms): 29 to 325 s each on 16 vCPUs (AMD EPYC, Intel Xeon).", "r²SCAN+rVV10 relaxation of a molecule in the DFT code, with the learned potential PET-MAD choosing the steps (9 atoms): 26 s on 8 vCPUs (AMD EPYC).", "r²SCAN+rVV10 single point of a molecule in the DFT code, with a search for lower electronic states (9 atoms): 23 s on 8 vCPUs (AMD EPYC).", "search for a layer's weakest molecule with the learned potential PET-MAD and D3(BJ) (164 atoms): 94 s on 16 vCPUs (Intel Xeon).", "rev-vdW-DF2 single point, with a search for lower electronic states, 10 runs (101 to 173 atoms): 35 to 227 s each on 16 vCPUs (AMD EPYC, Intel Xeon).", "optB88-vdW single point, with a search for lower electronic states, 10 runs (101 to 173 atoms): 28 to 165 s each on 16 vCPUs (AMD EPYC, Intel Xeon).", "HSE06-D3(BJ) single point, with a search for lower electronic states (101 atoms): 16 s on one H200.", "ωB97M-V single point, with a search for lower electronic states (101 atoms): 29 s on one H200.", "HSE06-D3(BJ) single point, with a search for lower electronic states, 9 runs (110 to 173 atoms): 218 to 1,089 s each on 16 vCPUs (AMD EPYC, Intel Xeon).", "ωB97M-V single point, with a search for lower electronic states, 9 runs (110 to 173 atoms): 462 to 1,590 s each on 16 vCPUs (AMD EPYC, Intel Xeon).", "rev-vdW-DF2 single point of a molecule in the DFT code, with a search for lower electronic states (9 atoms): 28 s on 8 vCPUs (AMD EPYC).", "optB88-vdW single point of a molecule in the DFT code, with a search for lower electronic states (9 atoms): 29 s on 8 vCPUs (AMD EPYC).", "HSE06-D3(BJ) single point of a molecule in the DFT code, with a search for lower electronic states (9 atoms): 27 s on 8 vCPUs (AMD EPYC).", "ωB97M-V single point of a molecule in the DFT code, with a search for lower electronic states (9 atoms): 71 s on 8 vCPUs (AMD EPYC)."]}